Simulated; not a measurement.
{"formula": "Ti2Ga", "space_group": "P6_3/mmc", "property": "a calculation that gave no result", "of": {"calculation": "the spins' linear response", "settings": {"transition": "Curie", "functional": "r2SCAN"}}, "method": {"name": "the spins' linear response, for the crystal as relaxed in r²SCAN", "program": "dft"}, "notes": ["The remaining notes are on the crystal's structure and ground state.", "r²SCAN can give a metal moments that are too large, or that the real one lacks, and can choose the wrong order."], "caution": "The crystal's structure or ground state is in some doubt; see the notes after the results.", "structure": {"cell": {"a": 4.519, "c": 5.467}, "sites": [["Ti", "2a", 0, 0, 0], ["Ti", "2c", "1/3", "2/3", 0.25], ["Ga", "2d", "1/3", "2/3", 0.75]], "relaxed_in": "r²SCAN", "starting_structure": "a measured one from the Crystallography Open Database"}, "ground_state": {"method": "r²SCAN", "program": "dft", "energy_above_hull_meV_per_atom": 0, "magnetic_order": "ferromagnetic"}, "notes_on_the_results": {"notes": ["The calculation in r²SCAN gave no ordering temperature. In this calculation the moments die, so there is nothing to couple.", "The remaining notes are on the crystal's structure and ground state.", "In its magnetic order, a distortion shifts atoms by up to 0.06 Å, which is averaged out in the structure that is given."]}, "run_times": {"this_calculation": ["r²SCAN single point (6 atoms, 144 k-points, spin-polarised, light settings): 60 s on 4 vCPUs (Intel Xeon)."]}}